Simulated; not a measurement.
{"formula": "BAsO4", "space_group": "I-4", "property": "point defect", "of": {"defect": "Si on As's site"}, "method": {"name": "HSE06 supercell at one k-point, with the atoms held where r²SCAN left them after a search in PBEsol, and corrected for its size", "program": "VASP 6.6.1, with our DFT code for the band gap and the permittivities, and pydefect 0.10.1 for the correction", "known_error": "Only two deep acceptors' levels were checked, which were 0.06 and 0.13 eV deeper than measured; it binds localised holes less deeply than our study in r²SCAN, by up to 2 eV in the widest gaps."}, "notes": ["Charges from +1 to −1 were calculated, in a supercell of 78 atoms whose images lie 10.0 Å apart. There, at one mean-value k-point, away from Γ, VASP relaxed nine defect structures with PBEsol, and then, with r²SCAN, the best at each charge that the defect held. A relaxation stops, often at its first step in the second functional, once it is predicted to gain under 4 meV more in the first or 8 meV in the second, and that gain is counted. One that runs out of steps may have up to 50 meV left. The size correction (after Kumagai and Oba) uses a static permittivity of 5.1 to 6.0 by axis.", "Only the nearest neighbours are listed, so longer bonds may be left out.", "The remaining notes are on the crystal's structure and ground state.", "The gap in r²SCAN is typically 20 to 30% too narrow, by our tests."], "caution": "Some of these results are doubtful; see the notes after them.", "structure": {"cell": {"a": 4.486, "c": 6.813}, "sites": [["B", "2a", 0, 0, 0], ["As", "2c", 0, 0.5, 0.25], ["O", "8g", 0.1579, 0.2246, 0.1175]], "relaxed_in": "r²SCAN", "starting_structure": "a measured one from the Crystallography Open Database"}, "values": {"host_band_gap_eV": 6.86, "stable_charges": [0, -1], "further_charges_may_be_stable": true, "transition_levels": [{"charges": "0/-1", "above_valence_band_eV": 1.49, "below_conduction_band_eV": 5.37}]}, "ground_state": {"method": "r²SCAN", "program": "our DFT code", "energy_above_hull_meV_per_atom": 0, "magnetic_order": "none"}, "notes_on_the_results": {"notes": ["VASP then ran HSE06 on two of the defect's structures and on the perfect cell, with the atoms held. Those are the states that were stable in r²SCAN or might become so, and the hybrid hasn't tested any other charge. The valence-band top is the perfect cell's highest level, moved by r²SCAN's step from its k-point to the true top, and the gap of 6.9 eV is HSE06's by our DFT code.", "As the Fermi level rises through the gap, the defect's charge goes from 0 to −1. (0/−1) lies 1.49 eV above the valence-band top and 5.37 eV below the conduction-band bottom. No positive state was found to be stable in the gap (but no starting structure put a second hole into the first one's distortion).", "Counting from the valence-band top, the study from r²SCAN's energies, in the same gap, has (0/−1) at 2.40 eV. That study's energy at a charge of 0 isn't plain r²SCAN's, whose self-interaction tends to spread a carrier. The trapped hole's energy is taken from its orbital, as calculated in the same structure without that carrier.", "At a charge of −1, it has 4 O at 1.62 Å, where As had 4 O at 1.69 Å. At a charge of 0, with one unpaired electron and 72% of the atoms' spin on one O, it has 4 O at 1.59 to 1.73 Å, where As had 4 O at 1.69 Å.", "With self-interaction taken out, the study in r²SCAN traps a hole 2.40 eV from the valence-band top, at a charge of 0. Methods can differ by half an eV or more on such a carrier, even on one structure.", "HSE06 often makes so wide a gap too narrow, by a few tenths of an eV or, in the widest, by over 2 eV, so levels may lie further from one edge or both than is given, and one just inside the true gap may be missed.", "The remaining notes are on the crystal's structure and ground state.", "An estimate puts this formula's other structure higher. It rests on a stored DFT result in our DFT code's r²SCAN+rVV10, shifted by a fit to the scale of our DFT code's r²SCAN. Only the shift depends on a structure that a learned potential relaxed."]}, "run_times": {"this_property": ["Our DFT code, r²SCAN single point (6 atoms, 5×5×5 k-mesh): 4 s on 4 vCPUs (Intel Xeon 6975P-C).", "Our DFT code, HSE06 single point with band energies (6 atoms, 75 k-points, bands at 2 k-points): 12 s on 16 vCPUs (Intel Xeon).", "Our DFT code, r²SCAN single point with band energies (6 atoms, 7×7×7 k-mesh, bands at 4 k-points): 6 s on 4 vCPUs (Intel Xeon).", "Our DFT code, r²SCAN DFPT Γ-point phonons, permittivity and Born charges with their ground state (6 atoms, 5×5×5 k-mesh, further k-points of its own for the field's response): 17 s on 4 vCPUs (AMD EPYC).", "pydefect, finite-size charge corrections, 17 runs: 2 to 4 s each on 4 vCPUs (AMD EPYC), summing to 44 s.", "Its runs, timed or not, include those on the perfect crystal, and the semilocal search for the defect's structures."]}}